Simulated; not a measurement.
{"formula": "Si3N4", "space_group": "P31c", "property": "point defect", "of": {"defect": "Ge on Si's site", "site": ["Si", "6c", 0.082, 0.5125, 0]}, "method": {"name": "HSE06 supercell at one k-point, with the atoms relaxed from where r²SCAN left them after a search in PBEsol, and corrected for its size, with r²SCAN's changes of energy in a larger supercell of 168 atoms", "program": "VASP 6.6.1, with our DFT code for the band gap and the permittivities, and pydefect 0.10.1 for the correction", "known_error": "This sort of defect wasn't checked systematically, but donors' levels deeper than 0.1 eV were 0.3 eV from measured ones on average, and anion vacancies' 0.5 eV; those tests had no larger supercell and no relaxation in the hybrid. This method failed a later check on impurities of many sorts, though it would have passed without the cases in Ge. It missed 11 of 52 measured levels, and we allowed at most a fifth. With each missed one put at a band edge, it was off by 17% of the gap on average, and a guess of mid-gap by 24%. That leaves out 54 more, which it hadn't settled or hadn't been run for. Of the 33 in hosts other than Ge it missed 2, and was off by 9%, against that guess's 24%."}, "notes": ["An electron that might trap itself beside it wasn't sought. Only the nearest neighbours are listed, so longer bonds may be left out. An element's sites are numbered in the order in which the structure lists them.", "The remaining notes are on the crystal's structure and ground state.", "The gap in r²SCAN is typically 20 to 30% too narrow, by our tests."], "caution": "Some of these results are doubtful; see the notes after them.", "structure": {"cell": {"a": 7.752, "c": 5.62}, "sites": [["Si", "6c", 0.082, 0.5125, 0], ["Si", "6c", 0.0863, 0.8329, 0.2921], ["N", "2a", 0, 0, 0.2927], ["N", "2b", "1/3", "2/3", 0.9444], ["N", "6c", 0.0034, 0.6852, 0.0386], ["N", "6c", 0.0455, 0.3902, 0.2727]], "relaxed_in": "r²SCAN", "starting_structure": "a calculated one from the Materials Project"}, "values": {"host_band_gap_eV": 6.13, "stable_charges": [0, -2], "further_charges_may_be_stable": true, "transition_levels": [{"charges": "0/-2", "above_valence_band_eV": 4.98, "below_conduction_band_eV": 1.15}]}, "ground_state": {"method": "r²SCAN", "program": "our DFT code", "energy_above_hull_meV_per_atom": 0, "magnetic_order": "none"}, "notes_on_the_results": {"notes": ["Charges from +2 to −2 were calculated, in a supercell of 84 atoms whose images lie 9.6 Å apart. There, at one mean-value k-point, away from Γ, VASP relaxed 75 defect structures with PBEsol, and then, with r²SCAN, the best at each charge that the defect held. A relaxation stops, often at its first step in the second functional, once it is predicted to gain under 4 meV more in the first or 8 meV in the second, and that gain is counted. One that runs out of steps may have up to 50 meV left. The size correction (after Kumagai and Oba) uses a static permittivity of 7.6 to 7.8 by axis. Each of two sites of Si had its own search through the charges. The numbers here are for the site Si1, on which the defect costs least in r²SCAN, to within 0.1 eV, in mid-gap.", "VASP then relaxed the perfect cell and five of the defect's structures in HSE06, on the same lattice. The perfect cell's atoms moved by up to 0.01 Å, which gained 0.00 eV, and the defect's structures were given the same moves beforehand. The valence-band top is the perfect cell's highest level, moved by r²SCAN's step from its k-point to the true top, and the gap of 6.1 eV is HSE06's by our DFT code.", "The study in r²SCAN has these doubts. A hole traps itself beside it by 0.03 eV, and in the perfect crystal by perhaps 0.29 eV, so the defect hardly binds it, and the energy and levels at a charge of +1 aren't counted. The hybrid started only from its structures, so a level beside a charge of +1 isn't settled here either.", "With r²SCAN, VASP also relaxed the states that are stable or nearly so in a larger supercell, of 168 atoms whose images lie 13.4 Å apart, and corrected them likewise. That changed their energies by +0.01 eV at +1, 0.00 eV at 0, −0.01 eV at −1 and −0.09 eV at −2. HSE06 wasn't run in that cell, and its energies at those charges are given the same changes.", "As the Fermi level rises through the gap, the defect's charge goes from 0 to −2. (0/−2) lies 4.98 eV above the valence-band top and 1.15 eV below the conduction-band bottom. It takes more than one electron at once (negative U), and there the charge −1 lies 0.80 eV higher. No positive state was found to be stable in the gap (though the crossing (+1/0) lies only 0.40 eV inside the valence band).", "Counting from the valence-band top, the study from r²SCAN's energies, in the same gap, has (+1/0) at 0.03 eV; (0/−2) at 4.95 eV. That study's energy at a charge of +1 isn't plain r²SCAN's, whose self-interaction tends to spread a carrier. The trapped hole's energy is taken from its orbital, as calculated in the same structure without that carrier. Not all of that study's levels are settled.", "At a charge of 0, it has 4 N at 1.84 Å, where Si had 4 N at 1.74 Å. At a charge of −2, it has 3 N at 2.00 to 2.04 Å, where Si had 4 N at 1.74 Å (of which 1 N is now 3.48 Å away), and lies 1.6 Å off the site.", "The defect's own relaxation in HSE06 gained 0.01 eV at +2, 0.01 eV at +1, 0.00 eV at 0, 0.00 eV at −1 and 0.01 eV at −2.", "The levels on the other site are only for information, and are from r²SCAN's energies in the first supercell, counted from HSE06's valence-band top. On Si2 it costs 0.11 eV more in mid-gap, and has (0/−2) at 5.37 eV; (−2/−4) at 5.50 eV.", "HSE06 often makes so wide a gap too narrow, by a few tenths of an eV or, in the widest, by over 2 eV, so levels may lie further from one edge or both than is given, and one just inside the true gap may be missed.", "Another form of this crystal is 3 meV per atom lower, so this one may be unstable to a distortion that this supercell can't hold.", "The functionals r²SCAN and HSE06 agree that this defect can turn negative (an acceptor level), and that it is stable at a charge of 0 and −2. A level counts here however deep it is, and needn't dope the crystal. Further charges may be stable in HSE06. The defect has no settled list of charges in DD-RSH-CAM. The one level that can be compared is (0/−2): r²SCAN, HSE06 and DD-RSH-CAM put it 81%, 81% and 81% of the way up their gaps, and differ by under 1% of the gap. Levels that aren't settled in DD-RSH-CAM are left out of this comparison, and the functionals may differ more on those. These results aren't independent: each hybrid starts from r²SCAN's structures and spins and tries no other charge, and r²SCAN takes HSE06's band edges.", "Across a series of dopants on Si's site in this crystal, r²SCAN, HSE06 and DD-RSH-CAM mostly agree on the trend of the levels that all three give as values. Among 11 dopants, 38 pairs of those levels have the same charges and lie at least 5% of the gap apart in some functional, and all three put 37 of these pairs in the same order. That leaves out any level that one of them doesn't settle, on which they may agree less. On whether a dopant can turn positive, negative, both or neither anywhere in the gap, they agree for 6 of the 7 whose stable charges all three give."]}, "run_times": {"this_property": ["Our DFT code, r²SCAN single point (28 atoms, 36 k-points): 8 s on 4 vCPUs (AMD EPYC).", "Our DFT code, HSE06 single point with band energies (28 atoms, 24 k-points, bands at 1 k-point): 51 s on 16 vCPUs (AMD EPYC).", "Our DFT code, r²SCAN single point with band energies (28 atoms, 80 k-points, bands at 4 k-points): 10 s on 4 vCPUs (AMD EPYC).", "Our DFT code, r²SCAN DFPT Γ-point phonons, permittivity and Born charges with their ground state (28 atoms, 36 k-points, further k-points of its own for the field's response): 52 s on 16 vCPUs (AMD EPYC).", "pydefect, finite-size charge corrections, 86 runs: 2 to 6 s each on 4 vCPUs (AMD EPYC), summing to 3.5 min.", "Its runs, timed or not, include those on the perfect crystal, and the semilocal search for the defect's structures."]}}